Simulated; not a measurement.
{"formula": "C8H6Br2O", "space_group": "P2_12_12_1", "property": "electric field gradients and quadrupole couplings", "method": {"name": "r²SCAN+rVV10", "program": "dft", "known_error": "In our tests on 74 crystals, 83 quadrupole couplings of various elements lay typically 10% from the measured ones, and within 25% four times in five, though small ones can be far off."}, "notes": ["The gradients are for atoms at rest. Vzz is the tensor's principal value of largest size. A coupling is the size of eQVzz/h, for the isotope's tabulated quadrupole moment Q (Stone, IAEA, INDC(NDS)-0833, 2021). A site's number counts its element's sites in the structure's order.", "Our tests had no ²H. Where water or a CH₃, NH₃ or NH₄ group turns, a measured coupling is an average, and can be far smaller.", "The remaining notes are on the crystal's structure and ground state.", "In a crystal of molecules, the gap in r²SCAN+rVV10 was typically 35 to 45% narrower than by G₀W₀ in our tests."], "structure": {"cell": {"a": 3.966, "b": 9.498, "c": 21.813}, "sites": [["C", "4a", 0.0109, 0.073, 0.3388], ["C", "4a", 0.0559, 0.4333, 0.1447], ["C", "4a", 0.0832, 0.6819, 0.1214], ["C", "4a", 0.1802, 0.1116, 0.2806], ["C", "4a", 0.2135, 0.4028, 0.0895], ["C", "4a", 0.2131, 0.0086, 0.7399], ["C", "4a", 0.198, 0.4871, 0.5509], ["C", "4a", 0.2409, 0.6527, 0.0663], ["H", "4a", 0.0108, 0.8465, 0.3254], ["H", "4a", 0.0285, 0.7899, 0.134], ["H", "4a", 0.0325, 0.0775, 0.7626], ["H", "4a", 0.0719, 0.9269, 0.2264], ["H", "4a", 0.1858, 0.2627, 0.5358], ["H", "4a", 0.2652, 0.295, 0.0765], ["O", "4a", 0.2295, 0.2342, 0.2669], ["Br", "4a", 0.0015, 0.9453, 0.6645], ["Br", "4a", -0.0055, 0.5278, 0.4743]], "relaxed_in": "r²SCAN+rVV10", "starting_structure": "a measured one from the Crystallography Open Database"}, "values": {"sites": {"C1": {"Vzz_1e21_V_per_m2": 2.05, "asymmetry": 0.53}, "C2": {"Vzz_1e21_V_per_m2": 3.43, "asymmetry": 0.06}, "C3": {"Vzz_1e21_V_per_m2": 3.59, "asymmetry": 0.09}, "C4": {"Vzz_1e21_V_per_m2": 4.81, "asymmetry": 0.1}, "C5": {"Vzz_1e21_V_per_m2": 2.63, "asymmetry": 0.25}, "C6": {"Vzz_1e21_V_per_m2": 4.43, "asymmetry": 0.14}, "C7": {"Vzz_1e21_V_per_m2": -3.72, "asymmetry": 0.34}, "C8": {"Vzz_1e21_V_per_m2": 2.57, "asymmetry": 0.26}, "H1": {"Vzz_1e21_V_per_m2": 2.79, "asymmetry": 0.07, "isotope": "2H", "quadrupole_coupling_size_MHz": 0.193, "highest_NQR_line_MHz": 0.148}, "H2": {"Vzz_1e21_V_per_m2": 2.84, "asymmetry": 0.04, "isotope": "2H", "quadrupole_coupling_size_MHz": 0.196, "highest_NQR_line_MHz": 0.149}, "H3": {"Vzz_1e21_V_per_m2": 2.68, "asymmetry": 0.07, "isotope": "2H", "quadrupole_coupling_size_MHz": 0.185, "highest_NQR_line_MHz": 0.142}, "H4": {"Vzz_1e21_V_per_m2": 2.61, "asymmetry": 0.08, "isotope": "2H", "quadrupole_coupling_size_MHz": 0.181, "highest_NQR_line_MHz": 0.139}, "H5": {"Vzz_1e21_V_per_m2": 2.86, "asymmetry": 0.06, "isotope": "2H", "quadrupole_coupling_size_MHz": 0.198, "highest_NQR_line_MHz": 0.151}, "H6": {"Vzz_1e21_V_per_m2": 2.88, "asymmetry": 0.07, "isotope": "2H", "quadrupole_coupling_size_MHz": 0.199, "highest_NQR_line_MHz": 0.153}, "O": {"Vzz_1e21_V_per_m2": -17.9, "asymmetry": 0.24, "isotope": "17O", "quadrupole_coupling_size_MHz": 11.1, "highest_NQR_line_MHz": 3.29}, "Br1": {"Vzz_1e21_V_per_m2": 75.4, "asymmetry": 0.05, "Vzz_axis": "towards a neighbouring C", "isotope": "79Br", "quadrupole_coupling_size_MHz": 563, "highest_NQR_line_MHz": 282}, "Br2": {"Vzz_1e21_V_per_m2": 73.3, "asymmetry": 0.11, "Vzz_axis": "towards a neighbouring C", "isotope": "79Br", "quadrupole_coupling_size_MHz": 547, "highest_NQR_line_MHz": 274}}}, "ground_state": {"method": "r²SCAN+rVV10", "program": "dft", "energy_above_hull_meV_per_atom": 216, "magnetic_order": "none"}, "notes_on_the_results": {"notes": ["By Löwdin's projections, Br1's p orbital along the axis of Vzz holds 1.21 electrons, and the two across it 1.96 each on average; Br2's p orbital along the axis of Vzz holds 1.20 electrons, and the two across it 1.94 each on average. These counts move charge from anions to cations, so they compare only between sites with like neighbours, and to about 0.03 electron. In our tests such counts followed large changes of a gradient, but not always those of about 10%."]}, "run_times": {"this_property": ["r²SCAN+rVV10 single point with electric field gradients (68 atoms, 48 k-points): 40 s on 16 vCPUs (AMD EPYC).", "r²SCAN+rVV10 single point (68 atoms, 48 k-points): 73 s on 16 vCPUs (Intel Xeon).", "Together these used 30 vCPU-minutes."]}}